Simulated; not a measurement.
{"formula": "TlGa2NpBr6", "space_group": "P2_1/c", "property": "orbital make-up of the electronic states", "method": {"name": "r²SCAN+U (U = 1 eV on Np), with Löwdin's projections of the states", "program": "dft", "known_error": "We haven't tested it with a U on an f shell, and without a U another choice of orbitals often changes a share by 10 to 60% of itself, and typically moves a centre by 0.1 eV, or by 0.3 for an early metal's d and 0.7 for a metal's p."}, "notes": ["The DFT code projects the states on free atoms' orbitals, made orthogonal by Löwdin's method, and our own script averages over energy, so counts and shares are approximate.", "A shell's centre is the mean energy of the middle 80% of its filled states, over all its element's atoms, and its marks are the means around their 10% and 90% points. Its count includes its share of the bonds, so a formally empty shell has one too.", "Energies are from the valence-band top, and states are counted down to −12 eV, or −17 for Tl 6s, Tl 6p, Ga 4s, Ga 4p, Np 6d and Br 4p. A shell may have gaps between its marks, so its centre is a mean and needn't be a level. Weight in a distant band can pull a mark far out, and the centre too.", "The U lowers the filled states of the shell that it acts on and raises the empty ones, so these figures depend on its size.", "In reality the 5f states of Np are much changed by spin–orbit coupling and by correlation, which are left out, so their figures are only a rough guide.", "The shares of the highest filled and the lowest empty state are means over any states that are degenerate with them. Those within 0.3 eV can differ, since a flatter band nearby can outweigh that state.", "The rest of the states lies in shells that aren't named, such as most elements' outer s, or in no orbital, as between the atoms. Most metals' empty p shells aren't projected on, so their neighbours' counts and shares take in part of that weight.", "The d shell of Np is wide enough to take in part of the neighbours' states, so its weight in the filled states can be too high.", "These states are calculated without spin–orbit coupling, which would split Br 4p and Tl 6p.", "The remaining notes are on the crystal's structure and ground state.", "The ground state's moments on neptunium are the spins alone, without the orbital moments that spin–orbit coupling brings. The real moments on neptunium, and their order, may be quite different, or they may vanish.", "With spin–orbit coupling a gap in r²SCAN+U is usually too narrow, so it needn't be nearer the real one than the gap without.", "r²SCAN+U can choose the wrong magnetic order, or give one to a crystal that really has none."], "caution": "The crystal's structure or ground state is in some doubt; see the notes after the results.", "structure": {"cell": {"a": 7.581, "b": 8.485, "c": 12.949, "beta": 122.22}, "sites": [["Tl", "2a", 0, 0, 0], ["Ga", "4e", 0.2127, 0.0582, 0.7358], ["Np", "2d", 0.5, 0, 0.5], ["Br", "4e", 0.115, 0.1536, 0.4424], ["Br", "4e", 0.2723, 0.705, 0.4126], ["Br", "4e", 0.4449, 0.0785, 0.2649]], "relaxed_in": "r²SCAN+U (U = 1 eV on Np)", "starting_structure": "a calculated one from the Alexandria database"}, "values": {"filled_shells": {"Tl 6s": {"electrons_per_atom": 2.0, "centre_eV": -4.24, "lower_mark_eV": -5.3, "upper_mark_eV": -1.3}, "Tl 6p": {"electrons_per_atom": 0.8, "centre_eV": null, "lower_mark_eV": null, "upper_mark_eV": -1.9}, "Ga 4s": {"electrons_per_atom": 1.9, "centre_eV": -3.38, "lower_mark_eV": -5.2, "upper_mark_eV": -0.8}, "Ga 4p": {"electrons_per_atom": 0.9, "centre_eV": null, "lower_mark_eV": null, "upper_mark_eV": -1.3}, "Np 6d": {"electrons_per_atom": 1.7, "centre_eV": null, "lower_mark_eV": null, "upper_mark_eV": -1.8}, "Np 5f": {"electrons_per_atom": 4.2, "centre_eV": -0.41, "lower_mark_eV": -1.8, "upper_mark_eV": -0.1}, "Br 4p": {"electrons_per_atom": 5.3, "centre_eV": -2.49, "lower_mark_eV": -4.0, "upper_mark_eV": -1.4}}, "shares_within_0.3_eV_of_the_valence_band_top_percent": {"Np 5f": 81, "Br 4p": 15, "Ga 4s": 2, "Ga 4p": 1, "the rest": 1}, "shares_within_0.3_eV_of_the_conduction_band_bottom_percent": {"Np 5f": 90, "Ga 4p": 4, "Br 4p": 2, "Tl 6p": 2, "Np 6d": 1, "the rest": 2}, "shares_of_the_highest_filled_state_percent": {"Np 5f": 71, "Br 4p": 23, "Ga 4s": 3, "Tl 6s": 1, "Ga 4p": 1, "the rest": 1}, "shares_of_the_lowest_empty_state_percent": {"Np 5f": 79, "Ga 4p": 14, "Tl 6p": 2, "Br 4p": 1, "Np 6d": 1, "the rest": 3}, "other_spins_edge_below_the_valence_band_top_eV": 0.5, "other_spins_edge_above_the_conduction_band_bottom_eV": 0.32, "top_and_bottom_have_opposite_spins": false}, "ground_state": {"method": "r²SCAN+U", "program": "dft", "energy_above_hull_meV_per_atom": 106, "magnetic_order": "ferromagnetic", "kind_of_order_is_decided_in_this_method": false}, "notes_on_the_results": {"notes": ["Part of Tl 6p lies far down, among the s bands, which pull its lower mark down to −14.7 eV, and can pull its centre too, which comes out at −4.65 eV, so neither is given as a value.", "Part of Ga 4p lies far down, among the s bands, which pull its lower mark down to −14.6 eV, and can pull its centre too, which comes out at −4.13 eV, so neither is given as a value.", "Part of Np 6d lies far down, among the s bands, which pull its lower mark down to −14.7 eV, and can pull its centre too, which comes out at −4.49 eV, so neither is given as a value.", "The remaining notes are on the crystal's structure and ground state.", "The crystal's relaxation moved far from the starting structure.", "The magnetic order is undecided, since the lowest states are too close to rank with confidence. The spins lie 7.6 Å or more apart and hardly couple, so they would be paramagnetic at all but the lowest temperatures.", "The electrons with a U may settle in several states, and this is the lowest that a search found in this cell."]}, "run_times": {"this_property": ["r²SCAN+U single point with density of states (20 atoms, 36 k-points, 280-point k-mesh for the density of states, spin-polarised): 4.8 min on 16 vCPUs (Intel Xeon)."]}}